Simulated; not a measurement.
{"film": "fluorosilicate glass (SiOF) with 7% F", "gas": "NO", "method": "Plane-wave PAW DFT in VASP 6.6.1, at Γ, in fixed periodic cells with one neutral molecule or atom of the gas. The learned potential PET-MAD-S 1.6, with D3, proposed the sites and paths, and chose the optimiser's steps. It knows no spin, so it was shown N₂ in place of NO. The search can therefore miss places where NO takes an electron from the film or reacts with it. Any structure here was then relaxed on r²SCAN+rVV10's own forces, with a cutoff of 400 eV and VASP's standard PAW datasets for most non-metals. Those settings also gave the vibrations, and leave multiple bonds such as N₂'s about 1% too long. Energies are single points at those structures, with more accurate datasets and a cutoff of 600 eV, in r²SCAN+rVV10, rev-vdW-DF2, PBE0-D3(BJ) and r²SCAN. The last lacks long-range dispersion, and any of them may prefer another site or path than the first's. NO is held in its doublet, and DFT tried it both ways round at each proposed place. Energies have no zero-point or thermal term, unless they say so.", "cells": "The film is modelled by 5 periodic cells, with no surface, which were chosen from 12 for a low energy and a wide gap. Each was built from chosen groups, with no dangling bond, by Wooten, Winer and Weaire's bond switching on our own rough springs, at a chosen 2.1 g/cm³, so its chemistry is assumed, and a deposited film has more defects. The learned potential PET-MAD-S 1.6 then relaxed each, with or without a brief anneal, and kept whichever of 50 or more local disturbances lowered it, and r²SCAN+rVV10 relaxed it to zero stress. This case tried 5 of them, with their atoms relaxed again in VASP.", "check_against_measurements": "This case has no verdict of its own. r²SCAN+rVV10's medians, with zero-point energy, were compared with measurements by marks that were set beforehand. For He, Ne, H₂, O₂, Ar and N₂ in plain, melt-quenched amorphous SiO₂ they're 0.07 eV from silica glass's heats of solution on average, and five bind too strongly. That passes the mark of 0.1 eV, but is 64% of their mean size, so it shows little more than that they're small. SiO₂ of ordinary density that was built by bond switching does the same.", "known_errors": "These are in r²SCAN+rVV10, with percentages of the values' mean size. A case's cells scatter by 0.12 eV (33%) on average, as a standard deviation, so a median of five is itself rough. In cells of 22 films, nearly all of light elements, eight k-points, relaxing at the final settings, or single points in a second code (our DFT code) each moved the value by at most 0.006 eV (under 2%) on average, as did eight copies of the cell with one molecule, in the learned potential. A harder search from another seed found a site more than 0.05 eV lower in 1 of 30 cells, by 0.38 eV (57% of that one).", "film_alone": {"atoms_in_a_cell": {"Si": 36, "F": 8, "O": 68}, "density_g_per_cm3": 2.19, "median_gap_at_Γ_eV": {"r²SCAN+rVV10": 6.45, "rev-vdW-DF2": 5.65, "PBE0-D3(BJ)": 8.45, "r²SCAN": 6.57}}, "definitions": "A cell's energy of solution is that of moving one molecule or atom from the vacuum to the lowest site found in that cell, and is negative where it binds. The gas has to stay whole, with no new covalent bond, though it may bind to a metal's ion, and H₂O, NH₃, HF and H₂ to any cation. The potential relaxed it from dozens of starts in each cell, and r²SCAN+rVV10 from the lowest few of those. A real film also has rare sites that cells so small lack, which could hold the first of a gas more tightly. The gas's vibrations are harmonic, with the film held. One whose force constant is negative or under 0.05 eV/Å² is listed as soft, and is raised to that wherever it's used. The film's strain energy is that of its atoms as they stand, with the gas taken away, minus the relaxed film's. Two of the film's atoms count as bonded up to 0.33 Å beyond their covalent radii's sum, but not a metal to a metal, Si or Ge, nor two cations that only share an edge. A bond is listed as broken or made only if their distance also changes by more than 0.5 Å.", "cells_with_a_value": 5, "free_gas_in_r²SCAN+rVV10": {"bonds_Å": [1.165], "wavenumbers_per_cm": [1990]}, "median_energy_of_solution_eV": {"r²SCAN+rVV10": -0.33, "rev-vdW-DF2": -0.28, "PBE0-D3(BJ)": -0.26, "r²SCAN": -0.12}, "methods_with_dispersion_agree": {"on_the_sign": true, "spread_eV": 0.07, "as_a_percent_of_r²SCAN+rVV10's": 21}, "r²SCAN+rVV10's_median_with_the_gas's_zero-point_energy_eV": -0.3, "by_cell": {"cell 1": {"energy_above_the_free_gas_eV": {"r²SCAN+rVV10": -0.27, "rev-vdW-DF2": -0.23, "PBE0-D3(BJ)": -0.21, "r²SCAN": -0.05}, "r²SCAN+rVV10": {"zero-point_energy_above_the_free_gas's_eV": 0.02, "gas's_wavenumbers_per_cm": [50, 50, 60, 70, 130, 1970], "gas's_bonds_Å": [1.168], "nearest_contacts_Å": "N···F 2.92, N···O 2.95, N···F 3.05, O···O 3.26, O···O 3.31, O···O 3.34", "gas's_Bader_charge": 0.0, "gas's_share_of_its_free_spin": 1.0, "from_its_centre_to_the_untouched_film's_nearest_atom_Å": 3.01, "film's_largest_move_Å": "F 0.05", "film's_strain_energy_eV": 0.0, "film's_bonds_changed": "none", "gas's_atoms_from_its_centre_Å": "N -0.25 -0.18 -0.54; O 0.22 0.16 0.47", "film's_atoms_within_4_Å_of_that_centre": "F -0.71 2.58 -1.37; O 2.53 1.23 -1.75; O -1.25 -2.93 -0.93; O -3.05 0.07 1.36; O -1.65 -2.08 2.03; O 3.42 -0.91 -0.51; F -0.31 0.33 -3.55; O 2.52 -2.05 1.65; O 3.31 1.38 0.83; Si 3.57 0.69 -0.62; O 1.81 -0.15 3.30; Si -2.86 -1.11 2.47; O 0.09 -3.80 1.19"}}, "cell 2": {"energy_above_the_free_gas_eV": {"r²SCAN+rVV10": -0.33, "rev-vdW-DF2": -0.26, "PBE0-D3(BJ)": -0.23, "r²SCAN": -0.1}, "r²SCAN+rVV10": {"zero-point_energy_above_the_free_gas's_eV": 0.03, "gas's_wavenumbers_per_cm": [30, 70, 90, 110, 140, 1980], "gas's_bonds_Å": [1.165], "nearest_contacts_Å": "N···O 2.88, N···O 2.93, O···F 3.01, O···O 3.08, N···O 3.15, O···O 3.18", "gas's_Bader_charge": -0.01, "gas's_share_of_its_free_spin": 0.97, "from_its_centre_to_the_untouched_film's_nearest_atom_Å": 2.95, "film's_largest_move_Å": "F 0.06", "film's_strain_energy_eV": 0.0, "film's_bonds_changed": "none", "gas's_atoms_from_its_centre_Å": "N -0.54 0.30 0.02; O 0.48 -0.26 -0.02", "film's_atoms_within_4_Å_of_that_centre": "O -1.06 -0.26 -2.76; F 1.46 1.74 -2.04; O 0.88 1.51 2.56; O -1.33 -2.50 -1.37; O -0.75 -1.75 2.56; O -1.66 0.67 2.71; O 3.24 -0.95 1.16; O 3.03 1.64 1.06; Si -1.26 -1.86 -2.85; Si -0.61 1.83 3.10; Si 1.94 2.52 1.84; O 1.54 -2.86 1.81; F 1.26 3.44 0.76; Si -1.96 -0.86 3.12; Si 0.00 -3.12 2.16; O -0.76 -3.75 0.87; O -1.52 2.38 -2.75; Si -1.90 -3.50 -0.25"}}, "cell 3": {"energy_above_the_free_gas_eV": {"r²SCAN+rVV10": -0.34, "rev-vdW-DF2": -0.31, "PBE0-D3(BJ)": -0.29, "r²SCAN": -0.14}, "r²SCAN+rVV10": {"zero-point_energy_above_the_free_gas's_eV": 0.02, "gas's_wavenumbers_per_cm": [50, 50, 70, 80, 130, 1990], "gas's_bonds_Å": [1.165], "nearest_contacts_Å": "N···O 2.91, N···F 3.10, O···F 3.14, O···O 3.21, N···O 3.25, O···O 3.33", "gas's_Bader_charge": 0.0, "gas's_share_of_its_free_spin": 0.99, "from_its_centre_to_the_untouched_film's_nearest_atom_Å": 3.12, "film's_largest_move_Å": "F 0.03", "film's_strain_energy_eV": 0.0, "film's_bonds_changed": "none", "gas's_atoms_from_its_centre_Å": "N 0.46 -0.11 0.41; O -0.40 0.10 -0.36", "film's_atoms_within_4_Å_of_that_centre": "O 1.69 2.49 0.82; O -2.44 -1.53 1.51; O 1.79 -2.04 -1.85; F -0.26 -2.89 1.59; F -1.66 2.43 -2.04; O -0.12 -1.21 -3.40; O -0.70 3.55 0.78; O 2.51 -2.77 0.63; O 3.43 1.44 -0.91; Si 3.24 2.11 0.55; Si -1.72 -2.80 2.20; O -3.59 0.84 -1.44; Si 3.02 -2.43 -0.87; O 2.67 -1.18 2.71"}}, "cell 4": {"energy_above_the_free_gas_eV": {"r²SCAN+rVV10": -0.31, "rev-vdW-DF2": -0.28, "PBE0-D3(BJ)": -0.26, "r²SCAN": -0.12}, "r²SCAN+rVV10": {"zero-point_energy_above_the_free_gas's_eV": 0.02, "gas's_wavenumbers_per_cm": ["soft", 50, 80, 90, 130, 2000], "gas's_bonds_Å": [1.164], "nearest_contacts_Å": "O···F 2.89, O···F 3.02, O···O 3.03, O···O 3.35, N···O 3.40, O···O 3.43", "gas's_Bader_charge": 0.01, "gas's_share_of_its_free_spin": 0.97, "from_its_centre_to_the_untouched_film's_nearest_atom_Å": 2.82, "film's_largest_move_Å": "F 0.10", "film's_strain_energy_eV": 0.0, "film's_bonds_changed": "none", "gas's_atoms_from_its_centre_Å": "N -0.59 0.18 -0.04; O 0.52 -0.16 0.03", "film's_atoms_within_4_Å_of_that_centre": "F -0.50 -2.87 -0.11; O 0.69 1.97 2.19; F 1.77 2.25 -1.27; O -0.07 -2.18 -2.58; O -1.64 -1.10 2.93; Si -0.78 -3.26 -1.61; O 3.10 0.84 2.08; Si -0.66 2.75 2.61; O 3.44 -1.59 1.12"}}, "cell 5": {"energy_above_the_free_gas_eV": {"r²SCAN+rVV10": -0.34, "rev-vdW-DF2": -0.29, "PBE0-D3(BJ)": -0.27, "r²SCAN": -0.14}, "r²SCAN+rVV10": {"zero-point_energy_above_the_free_gas's_eV": 0.03, "gas's_wavenumbers_per_cm": [40, 60, 90, 100, 140, 1990], "gas's_bonds_Å": [1.164], "nearest_contacts_Å": "N···O 3.03, N···O 3.08, O···F 3.09, O···O 3.19, O···O 3.20, N···O 3.36", "gas's_Bader_charge": 0.0, "gas's_share_of_its_free_spin": 0.97, "from_its_centre_to_the_untouched_film's_nearest_atom_Å": 3.0, "film's_largest_move_Å": "O 0.20", "film's_strain_energy_eV": 0.0, "film's_bonds_changed": "none", "gas's_atoms_from_its_centre_Å": "N 0.35 -0.49 0.15; O -0.31 0.43 -0.13", "film's_atoms_within_4_Å_of_that_centre": "O -1.80 -1.89 -1.54; F 2.20 2.08 -0.87; O -1.15 -1.28 2.66; O 1.68 2.15 1.68; O -3.02 0.11 1.51; Si -1.11 -3.29 -1.14; Si 2.83 2.28 0.56; O 2.20 -1.51 -2.55; F 1.03 -0.14 3.54; O 0.40 -3.30 -1.69; O -1.22 -3.50 0.46; O -3.60 -0.02 -1.07; O -0.66 2.57 2.82; Si 0.16 -1.46 3.59; Si -2.54 -0.48 2.93"}}}, "run_times": ["r²SCAN+rVV10 relaxation and vibrations of the free gas, in VASP (2 atoms): 623 s on 16 vCPUs (Intel Xeon).", "single points in r²SCAN+rVV10, then rev-vdW-DF2, then r²SCAN, then PBE0-D3(BJ), in VASP, 16 runs (2 to 114 atoms): 379 to 8,275 s each on 16 vCPUs (AMD EPYC, Intel Xeon).", "r²SCAN+rVV10 relaxation of the film alone, in VASP, 9 runs (112 atoms): 262 to 4,443 s each on 16 vCPUs (AMD EPYC).", "the search for sites and paths with the learned potential PET-MAD-S 1.6, 5 runs (114 atoms): 2,496 to 10,586 s each on 16 vCPUs (AMD EPYC).", "r²SCAN+rVV10 relaxation of the gas at a site, in VASP, 40 runs (114 atoms): 309 to 3,350 s each on 16 vCPUs (AMD EPYC, Intel Xeon).", "r²SCAN+rVV10 search for the saddle at a top, in VASP, 29 runs (114 atoms): 869 to 7,073 s each on 16 vCPUs (AMD EPYC, Intel Xeon).", "r²SCAN+rVV10 relaxations from both sides of the highest top, in VASP, 5 runs (114 atoms): 1,865 to 7,308 s each on 16 vCPUs (AMD EPYC).", "single points in r²SCAN+rVV10, in VASP, 10 runs (112 atoms): 270 to 523 s each on 16 vCPUs (AMD EPYC).", "r²SCAN+rVV10 vibrations of the gas in the held film, in VASP, 10 runs (114 atoms): 1,786 to 4,301 s each on 16 vCPUs (AMD EPYC, Intel Xeon)."]}